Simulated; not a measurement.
{"fragment": "Ta(NH)Cl4", "formula": "TaHNCl4", "face": "ε-TaN(10-11)", "about": "Part of a network of reactions for the thermal atomic layer deposition of TaN on itself. The slab was cut from the crystal at rev-vdW-DF2's lattice (a = 5.210, c = 2.913 Å), and is 9.2 Å thick, with its lowest 58% of atoms held and N outermost. In rev-vdW-DF2 it had the lowest surface energy of 12 endings with the film's own formula, of 4 low-index faces that aren't polar, each in its smallest cell. In rev-vdW-DF2's tests of this slab with Cl, CO and an adatom, a finer k-mesh than the energies' moved an energy of adsorption by up to 0.02 eV (0.7%), a wider cell (where the site was the same) by 0.006 eV (0.3%), and more held layers by 0.03 eV (1.1%), where the percentages are of those energies' mean size. Vibrations are taken on a rigid slab, so by the reduced mass the stretch of a bond to one of its N, other than H's, can be a quarter or more too low. The film is taken to be this form of the crystal, though it may grow in another, or be amorphous.", "method": "Plane-wave PAW DFT. rev-vdW-DF2 made the structures and vibrations, from starts that learned potentials proposed, and r²SCAN+rVV10, optB88-vdW and RPBE are single points on those structures. optB88-vdW is close kin to rev-vdW-DF2, so their agreement shows little, and RPBE has no dispersion, so it binds large fragments too weakly. A star marks what is adsorbed. Each fragment is alone in its cell on a clean face, where a film that grows is crowded and rough. Energies are electronic, with no zero-point energy unless they say so. The slab is Ta48N48, with its lowest 56 atoms held, in a cell of 1.12 nm² by 25 Å, with a dipole correction. Its k-mesh is 2×2 shifted for structures and 3×3 shifted for energies, which are extrapolated from a Gaussian smearing of 0.2 eV. Each energy had a search for lower electronic states. rev-vdW-DF2's also tested for a magnet, and the other methods have spin only where it found one. Free molecules and solids were relaxed in rev-vdW-DF2 too, in cells and meshes of their own, and each method has one cutoff for them and the slab. Atoms count as bonded within 1.22 times the sum of their covalent radii plus 0.1 Å, and hollows of different stacking aren't told apart. Wavenumbers are with the slab held still, so by the reduced mass the stretch of a bond to one of its atoms is too low, by up to about half where that atom is much the lighter.", "search": "The learned potential PET-MAD relaxed 112 starts, which were made by docking it at random sites. It then tried 96 changes to the lowest. Another learned potential relaxed 144 more starts. DFT relaxed 7 of the proposed structures.", "known_errors": ["Against 9 binding energies of H, O and small molecules on Ru, Rh and Ir, derived from measurements, the mean absolute error was 0.33 eV (29% of the mean size) in rev-vdW-DF2, 0.49 (43%) in r²SCAN+rVV10, 0.33 (29%) in optB88-vdW and 0.29 (25%) in RPBE. In rev-vdW-DF2, all of them were too strong. RPBE's error is mostly that of NH₃ and two alkanes, which it binds too weakly or not at all. In rev-vdW-DF2, 7 differences between them of over 0.2 eV (0.61 on average) were 25% off, and 100% had the right sign. So rev-vdW-DF2 missed our pass mark (0.2 eV and 25%, with differences under 50% off and 85% right in sign). Trends between faces are barely tested. No measured case had a halogen, a precursor or a large ligand, or was on Mo or a compound.", "In all 26 whole reactions that were checked against tabulated enthalpies (of metal halides, carbonyls and RuO₄), all four methods put the way from the gaseous precursor to the film too far uphill, by a mean 1.6 to 1.9 eV a molecule (47% to 57% of the mean size). Their spread doesn't show this error, and how it's shared among the steps is unknown.", "A random 75 early fragments were searched again, about three times as hard and from another seed. In rev-vdW-DF2 that found a state over 0.1 eV lower (3% of a mean formation energy) in 6 of them, by at most 0.8 eV. The larger ones among them had had about 50 to 65 starts on PET-MAD, where later ones have 112."], "first_starts_that_became_something_else_on_PET-MAD": {"Ta(NH)Cl3* + Cl*": 61, "Ta(NH)Cl2* + 2 Cl*": 31, "TaCl3* + NH* + Cl*": 1}, "formation_energy_eV": {"reaction": "Ta(solid) + 4 HCl(g) + NH3(g) → Ta(NH)Cl4* + 3 H2(g)", "rev-vdW-DF2": -8.41, "r²SCAN+rVV10": -9.03, "optB88-vdW": -8.89, "RPBE": -6.24, "range": "2.79 eV, 34% of their mean size (0.62 eV without RPBE)", "signs": "agree"}, "in_rev-vdW-DF2": {"bonded": "Ta to 1 N and 2 Ta; Cl to 1 Ta (×3); N to 2 Ta", "bonds_to_the_slab_Å": {"Ta1–N(s)": [2.01], "Ta1–Ta(s)": [2.83, 2.98], "Cl3–Ta(s)": [2.62], "Cl4–Ta(s)": [2.51], "Cl5–Ta(s)": [2.39], "N6–Ta(s)": [2.19, 2.25]}, "own_bonds_Å": {"Ta1–Cl2": 2.33, "Ta1–Cl3": 2.62, "Ta1–Cl4": 2.66, "Ta1–N6": 1.99, "N6–H7": 1.03}, "bader_charge_e": -1.36, "bader_charges_e": {"Ta1": 2.04, "Cl2": -0.56, "Cl3": -0.62, "Cl4": -0.6, "Cl5": -0.61, "N6": -1.4, "H7": 0.38}, "work_function_eV": {"clean": 4.28, "with_it": 5.06}, "d_band_centre_of_the_bonded_atoms_when_clean_eV": 0.88, "largest_move_of_a_slab_atom_Å": 0.19, "wavenumbers_cm-1": "52 65 70 81 95 104 117 120 143 160 176 216 265 283 362 371 422 643 675 782 3338", "poses_and_their_eV_above_it_on_the_structures_mesh": [["Ta to 1 N and 2 Ta; Cl to 1 Ta (×3); N to 2 Ta", 0.0], ["Ta to 4 Ta; Cl to 1 Ta (×2); N to 2 Ta", 0.61]], "structure_Å": "Ta1 0.00 0.00 1.60; Cl2 0.37 0.53 3.83; Cl3 2.06 -1.61 1.80; Cl4 -2.49 0.86 1.99; Cl5 2.53 1.91 1.55; N6 -1.15 -1.34 0.69; H7 -1.79 -1.90 1.27; Ta(s) 1.17 0.30 -0.96; Ta(s) -2.15 0.33 -0.44; N(s) -0.32 1.29 0.09; Ta(s) 3.24 -2.23 -0.45; Ta(s) 3.33 2.90 -0.47; Ta(s) -0.76 -2.35 -1.21"}, "doubts": ["Some of these results are doubtful; see the notes after them."], "notes_on_the_results": {"doubts": ["It is 0.61 eV higher in rev-vdW-DF2 in the lowest pose found with no bond past the usual limit.", "In DFT 2 of its 7 starts didn't stay whole, and the lowest of those became Ta(NH)Cl3* + Cl*, so this minimum may be a high and short-lived one, whose energy is no guide to how strongly the face binds it."]}, "run_times": ["a search for a fragment's poses with the learned potential PET-MAD (103 atoms): 798 s on 16 vCPUs (AMD EPYC).", "relaxations with a learned potential, and not DFT (103 atoms): 16 s on one shared H100.", "rev-vdW-DF2 relaxation of a slab, 8 runs (96 to 103 atoms): 72 to 843 s each on 16 vCPUs (AMD EPYC, Intel Xeon).", "rev-vdW-DF2 single point on a slab, with a search for lower electronic states, 3 runs (96 to 103 atoms): 51 to 1,028 s each on 16 vCPUs (Intel Xeon).", "r²SCAN+rVV10 single point on a slab, with a search for lower electronic states, 2 runs (96 to 103 atoms): 207 to 514 s each on 16 vCPUs (AMD EPYC, Intel Xeon).", "optB88-vdW single point on a slab, with a search for lower electronic states, 2 runs (96 to 103 atoms): 76 to 78 s each on 16 vCPUs (AMD EPYC).", "RPBE single point on a slab, with a search for lower electronic states, 2 runs (96 to 103 atoms): 74 to 153 s each on 16 vCPUs (AMD EPYC, Intel Xeon).", "rev-vdW-DF2 force constants of an adsorbate by finite differences in the DFT code, 2 runs (103 atoms): 559 to 591 s each on 16 vCPUs (AMD EPYC)."]}